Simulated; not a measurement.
{"material": "Li(110) on ThO₂(110) (fluorite structure)", "family": "metal films on oxides and halides", "design": {"metal": "Li(110)", "substrate": "ThO2(110)"}, "interface": "Li(110) on ThO₂(110) (fluorite structure)", "metal_structure": "bcc", "model": "A clean film on a clean face, at 0 K. It is strained to a common cell with at least six of its atoms to a layer, and never to a smaller one or a multiple of that, even where the two lattices match, so it usually meets the face at many different sites. The work of adhesion is the work to part them, or twice the metal's surface energy if that is less. The contact angle follows from it by the Young–Dupré equation.", "method": "r²SCAN+rVV10 with PAW at 450 eV, in the DFT code. The learned potential PET-MAD searched for the face's reconstruction and the film's placing, and DFT relaxed the lowest that it found, with the ceramic's lower half held and the film's outer layers rigid. There is no dipole correction. Each material's crystal and surface energy, and an insulator's band edges, were calculated once beforehand, and aren't among this design's timed runs.", "check_against_measurements": {"summary": "The work of adhesion was compared with published wetting, mostly read at second hand (Harding 1970, Ogino 1973, Li 1992, Gladkikh 2015, and others). Nearly all is of liquid drops, whose works were divided by 0.78, the median ratio of the liquids' measured tensions to the calculated surface energies. On 46 pairs, changes were 0.73 J/m² off, against 0.84 for predicting none, but changes of substrate alone were no better than predicting none, and Fe, Co and Ni on silica came out about 1 J/m² too low. So the least change is supported only for a change of metal. A single contact angle, fitted to all pairs, does better, at 0.60. Pairs that reacted in the laboratory were left out, though some are allowed here, such as Ti on MgO. The angle was not scored, and the height and the barrier are unchecked. Three pairs that were found later, on Y₂O₃ and BaTiO₃, were missed by 0.4 to 0.6 J/m², and leave those figures nearly as they are. Only 16 of the listed crystals were compared, so the rest are unchecked, as are films of Sb, Bi and compounds.", "properties": {"work of adhesion": {"bar": "missed, with an error in a change of 0.73 J/m² where at most 0.45 was allowed, and 73% of signs right where 80% were needed", "least_change_taken_as_resolved": "0.8 J/m²"}}, "failed": {"a work of adhesion's change between two substrates": "an error in a change of 0.68 J/m², against a bar of 0.45 and 0.60 for predicting no change"}}, "caution": "Some of these results are doubtful; see the notes after them.", "work_of_adhesion_J_per_m2": 1.1, "work_to_part_J_per_m2": 1.24, "work_to_part_before_sides_relax_J_per_m2": 1.65, "work_to_part_by_PET_MAD_J_per_m2": 1.0, "given_back_as_sides_relax_J_per_m2": {"film": 0.33, "ceramic": 0.09}, "contact_angle_degrees": 0, "metal_surface_energy_J_per_m2": 0.55, "ceramic_surface_energy_mean_of_both_faces_J_per_m2": 1.63, "first_layer_above_highest_ceramic_atom_angstrom": 2.68, "first_layer_to_nearest_ceramic_atom": {"Li–O": {"least_angstrom": 1.9, "mean_angstrom": 3.13, "film_atoms": 8, "film_atoms_near_the_least": 3, "near_means_within_angstrom": 0.35}, "Li–Th": {"least_angstrom": 3.18, "mean_angstrom": 3.78, "film_atoms": 8, "film_atoms_near_the_least": 3, "near_means_within_angstrom": 0.35}}, "in_the_top_angstrom_of_a_cell_of_the_bare_face": "2 O and 1 Th", "area_angstrom2": 66.2, "film_principal_strains": [-0.0152, -0.0152], "angle_as_laid_between_film_shortest_in_plane_bond_and_face_shortest_repeat_degrees": 0.0, "k_mesh": [4, 3, 1], "electron_barrier_with_HSE06_edges_eV": 1.57, "ceramic_HSE06_gap_on_its_mesh_eV": 6.26, "barrier_range_over_the_middle_atoms_eV": 0.19, "barrier_definition": "The bulk's HSE06 conduction edge, lined up on the electrostatic potential at the slab's middle atoms, less the slab's r²SCAN+rVV10 Fermi level. The range is the span of those atoms' line-ups. That span is between single sites of a thin, relaxed slab, and isn't the mean's error. In 173 test designs the innermost atoms alone moved the mean by at most about 0.25 eV.", "bulk_HSE06_and_r2SCAN_edges_seconds_on_16_CPUs": 8, "structure_relaxed_by_PET_MAD": {"cell_angstrom": [[3.951, 5.587, 0.0], [-7.901, 5.587, 0.0], [0.0, 0.0, 29.834]], "elements": ["O", "O", "O", "Th", "Th", "Th", "O", "O", "O", "O", "O", "O", "Th", "Th", "Th", "O", "O", "O", "O", "O", "O", "Th", "Th", "Th", "O", "O", "O", "O", "O", "O", "Th", "Th", "Th", "O", "O", "O", "O", "O", "O", "Th", "Th", "Th", "O", "O", "O", "Li", "Li", "Li", "Li", "Li", "Li", "Li", "Li", "Li", "Li", "Li", "Li", "Li", "Li", "Li", "Li", "Li", "Li", "Li", "Li", "Li", "Li", "Li", "Li", "Li", "Li", "Li", "Li", "Li", "Li", "Li", "Li"], "positions_angstrom": [[-5.926, 4.272, 5.5], [1.975, 4.272, 5.5], [-1.975, 4.272, 5.5], [-3.95, 5.588, 5.588], [-7.9, 5.588, 5.588], [0.001, 5.588, 5.588], [-1.975, 6.902, 5.5], [-5.926, 6.902, 5.5], [1.975, 6.902, 5.5], [-3.95, 6.968, 7.403], [0.0, 1.381, 7.403], [0.0, 6.968, 7.403], [-1.975, 8.381, 7.338], [-5.925, 8.381, 7.338], [-1.975, 2.794, 7.338], [-3.95, 9.793, 7.403], [0.0, 4.206, 7.403], [-3.95, 4.206, 7.403], [-5.926, 4.19, 9.384], [1.975, 4.19, 9.384], [-1.975, 4.19, 9.384], [-3.95, 5.587, 9.384], [0.0, 0.0, 9.384], [-0.0, 5.587, 9.384], [-1.975, 6.984, 9.384], [-5.926, 6.984, 9.384], [-1.975, 1.397, 9.384], [-3.95, 6.962, 11.404], [-0.005, 1.382, 11.392], [-0.004, 6.962, 11.402], [-1.974, 8.375, 11.388], [-5.923, 8.377, 11.375], [-1.982, 2.794, 11.378], [-3.946, 9.79, 11.402], [-0.005, 4.204, 11.406], [-3.957, 4.203, 11.407], [-5.925, 4.208, 13.365], [1.976, 4.218, 13.338], [-1.988, 4.214, 13.349], [-3.964, 5.583, 13.257], [-7.91, 5.59, 13.235], [-0.004, 5.579, 13.247], [-1.976, 6.926, 13.322], [-5.931, 6.929, 13.301], [1.968, 6.932, 13.31], [-1.999, 8.323, 14.575], [-1.958, 5.074, 16.9], [-5.765, 10.56, 16.861], [-5.911, 8.34, 14.538], [-4.119, 7.475, 17.094], [1.976, 8.338, 14.547], [-7.908, 7.85, 17.049], [-2.359, 10.631, 16.857], [-0.92, 10.069, 19.319], [0.182, 7.61, 17.366], [-5.226, 12.388, 19.44], [-4.016, 9.687, 19.359], [-2.183, 6.997, 19.376], [-2.154, 3.874, 19.519], [-7.373, 10.195, 19.316], [-6.13, 7.234, 19.41], [-2.25, 8.48, 21.877], [-1.262, 5.687, 21.877], [-6.2, 11.274, 21.877], [-5.213, 8.48, 21.877], [-4.225, 5.687, 21.877], [0.713, 8.48, 21.877], [-8.176, 8.48, 21.877], [-3.237, 11.274, 21.877], [-1.262, 9.877, 24.334], [-0.274, 7.084, 24.334], [-5.213, 12.671, 24.334], [-4.225, 9.877, 24.334], [-3.237, 7.084, 24.334], [-2.25, 4.29, 24.334], [-7.188, 9.877, 24.334], [-6.2, 7.084, 24.334]]}, "structure_relaxed_by_DFT": {"cell_angstrom": [[3.951, 5.587, 0.0], [-7.901, 5.587, 0.0], [0.0, 0.0, 29.834]], "elements": ["O", "O", "O", "Th", "Th", "Th", "O", "O", "O", "O", "O", "O", "Th", "Th", "Th", "O", "O", "O", "O", "O", "O", "Th", "Th", "Th", "O", "O", "O", "O", "O", "O", "Th", "Th", "Th", "O", "O", "O", "O", "O", "O", "Th", "Th", "Th", "O", "O", "O", "Li", "Li", "Li", "Li", "Li", "Li", "Li", "Li", "Li", "Li", "Li", "Li", "Li", "Li", "Li", "Li", "Li", "Li", "Li", "Li", "Li", "Li", "Li", "Li", "Li", "Li", "Li", "Li", "Li", "Li", "Li", "Li"], "positions_angstrom": [[-5.926, 4.272, 5.5], [1.975, 4.272, 5.5], [-1.975, 4.272, 5.5], [-3.95, 5.588, 5.588], [-7.9, 5.588, 5.588], [0.001, 5.588, 5.588], [-1.975, 6.902, 5.5], [-5.926, 6.902, 5.5], [1.975, 6.902, 5.5], [-3.95, 6.968, 7.403], [0.0, 1.381, 7.403], [0.0, 6.968, 7.403], [-1.975, 8.381, 7.338], [-5.925, 8.381, 7.338], [-1.975, 2.794, 7.338], [-3.95, 9.793, 7.403], [0.0, 4.206, 7.403], [-3.95, 4.206, 7.403], [-5.926, 4.19, 9.384], [1.975, 4.19, 9.384], [-1.975, 4.19, 9.384], [-3.95, 5.587, 9.384], [0.0, 0.0, 9.384], [0.0, 5.587, 9.384], [-1.975, 6.984, 9.384], [-5.926, 6.984, 9.384], [-1.975, 1.397, 9.384], [-3.946, 6.967, 11.369], [-0.006, 1.382, 11.365], [-0.001, 6.965, 11.366], [-1.972, 8.375, 11.379], [-5.927, 8.375, 11.369], [-1.979, 2.786, 11.376], [-3.944, 9.784, 11.372], [-0.006, 4.198, 11.372], [-3.952, 4.201, 11.372], [-5.915, 4.219, 13.334], [1.972, 4.223, 13.301], [-1.987, 4.217, 13.324], [-3.955, 5.585, 13.262], [-7.901, 5.578, 13.261], [-0.002, 5.571, 13.262], [-1.967, 6.932, 13.298], [-5.927, 6.93, 13.275], [1.966, 6.93, 13.294], [-2.0, 8.341, 14.601], [-1.924, 5.067, 16.818], [-5.704, 10.638, 16.77], [-5.92, 8.354, 14.549], [-4.126, 7.583, 16.979], [1.985, 8.34, 14.572], [-7.895, 8.043, 16.989], [-2.459, 10.663, 16.803], [-0.987, 10.02, 19.274], [0.148, 7.646, 17.31], [-5.14, 12.396, 19.384], [-4.049, 9.682, 19.355], [-2.333, 6.955, 19.339], [-2.155, 3.87, 19.454], [-7.339, 10.241, 19.276], [-6.086, 7.242, 19.365], [-2.233, 8.484, 21.828], [-1.245, 5.69, 21.828], [-6.184, 11.277, 21.828], [-5.196, 8.484, 21.828], [-4.208, 5.69, 21.828], [0.73, 8.484, 21.828], [-8.159, 8.484, 21.828], [-3.221, 11.277, 21.828], [-1.245, 9.88, 24.285], [-0.258, 7.087, 24.285], [-5.196, 12.674, 24.285], [-4.208, 9.88, 24.285], [-3.221, 7.087, 24.285], [-2.233, 4.294, 24.285], [-7.171, 9.88, 24.285], [-6.184, 7.087, 24.285]]}, "work_of_adhesion_is_capped": "The calculated work to part is larger than the metal's own work of cohesion, so the work of adhesion is the latter. The work to part is the interface's, and a margin of under about 0.1 J/m² doesn't settle which would break first.", "notes_on_the_results": {"warnings": ["The first layer's atoms have moved sideways against one another by 1.0 Å in rms, so that layer has turned or rearranged under the rest of the film, and the results are for that structure. In PET-MAD this placing takes 1.00 J/m² to part, against a median of 0.86 for all 16.", "The first layer has been pulled out of shape. For 1 of its 8 Li, the nearest atom of the film's other layers is 4.95 Å away, against 2.99 Å as it was laid. Parting the film just behind that layer wasn't calculated.", "Relaxed from where they part, the two sides would give 1.34 J/m². The work to part is less, since a side lies lower when it's relaxed as it was first made.", "In every placing that PET-MAD tried, some atom left its layer, so this interface is not abrupt."]}, "run_times": ["search of a film's placings with PET-MAD (77 atoms): 102 s on 16 vCPUs (AMD EPYC).", "r²SCAN+rVV10 relaxation of a slab, 5 runs (32 to 77 atoms): 23 to 311 s each on 16 vCPUs (AMD EPYC).", "r²SCAN+rVV10 levels of a slab (77 atoms): 40 s on 16 vCPUs (AMD EPYC)."]}